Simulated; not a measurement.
{"formula": "Gd2ZnPo2O6(SO4)2", "space_group": "P-1", "property": "magnetic ground state among collinear orders", "method": {"name": "r²SCAN", "program": "dft", "known_error": "On compounds whose moments are Gd's in our tests, it told rightly whether a magnet has a net moment or is an antiferromagnet in 74 of 88, and gave a net moment to 14 of the 68 antiferromagnets."}, "notes": ["The moments are spins alone, and a site's is that within a sphere whose radius is about 0.4 of its atom's shortest bond.", "The values with spin–orbit coupling rest on a further run, with no atom moved and the spins started along c. All the others leave it out.", "Nearly all the compounds of Po from which the hull is built are copies of like elements' compounds, so a missing competing phase is likelier than usual.", "Without spin–orbit coupling, the gap in r²SCAN of a compound of Pb, Bi or Po can be far wider than the real one, as it is in PbTe and Bi₂Te₃.", "With spin–orbit coupling a gap in r²SCAN is usually too narrow, so it needn't be nearer the real one than the gap without."], "caution": "Some of these results are doubtful; see the notes after them.", "values": {"magnetic_order": "antiferromagnetic", "kind_of_order_is_decided_in_this_method": false, "net_moment_μB_per_formula_unit": 0.0, "site_moments_μB": {"Gd": [6.85, -6.85]}, "with_spin_orbit": {"sizes_of_spin_moments_μB": {"Gd": 6.82}}, "without_it_on_the_same_k_points": {"sizes_of_spin_moments_μB": {"Gd": 6.85}}, "list_of_orders": [{"order": "spins opposed in all of the Gd–Gd pairs at 3.73 Å, none at 4.35 Å, all at 5.33 Å and all at 6.76 Å", "energy_meV_per_magnetic_atom": -0.5}, {"order": "spins opposed in all of the Gd–Gd pairs at 3.73 Å, none at 4.35 Å, none at 5.33 Å and all at 6.76 Å", "energy_meV_per_magnetic_atom": -0.5}, {"order": "spins opposed in all of the Gd–Gd pairs at 3.73 Å, none at 4.35 Å, none at 5.33 Å and none at 6.76 Å", "energy_meV_per_magnetic_atom": -0.5}, {"order": "spins opposed in all of the Gd–Gd pairs at 3.73 Å, none at 4.35 Å, all at 5.33 Å and none at 6.76 Å", "energy_meV_per_magnetic_atom": -0.5}, {"order": "the ground state's order (spins opposed in all of the Gd–Gd pairs at 3.73 Å, all at 4.35 Å, none at 5.33 Å and all at 6.76 Å)", "energy_meV_per_magnetic_atom": -0.4}, {"order": "parallel spins", "energy_meV_per_magnetic_atom": 0}]}, "structure": {"cell": {"a": 5.329, "b": 7.92, "c": 8.123, "alpha": 62, "beta": 73.1, "gamma": 83.75}, "sites": [["Gd", "2i", 0.0633, 0.256, 0.5189], ["Zn", "1a", 0, 0, 0], ["Po", "2i", 0.5111, 0.7325, 0.1372], ["S", "2i", 0.2602, 0.7498, 0.7554], ["O", "2i", 0.1558, 0.5821, 0.7586], ["O", "2i", 0.1424, 0.7583, 0.9399], ["O", "2i", 0.186, 0.9189, 0.5929], ["O", "2i", 0.2608, 0.9416, 0.153], ["O", "2i", 0.2479, 0.5591, 0.3843], ["O", "2i", 0.2625, 0.1913, 0.7498], ["O", "2i", 0.4532, 0.2622, 0.2736]], "relaxed_in": "r²SCAN", "starting_structure": "a guess, made by putting other elements into another crystal's structure, with its cell estimated from like compounds, by learned potentials and a fit to DFT's volumes"}, "ground_state": {"method": "r²SCAN", "program": "dft", "energy_above_hull_meV_per_atom": 0}, "notes_on_the_results": {"notes": ["By their coarse meshes of k-points, the list's energies can be several meV off.", "The lowest orders that were compared lie within 1 meV per magnetic atom of each other, so in this method the crystal would order only below about 10 K, if at all, unless other pairs of spins couple more strongly.", "The magnetic order is undecided, since the lowest states are too close to rank with confidence. One of them has a net moment of 14.0 μB per formula unit, and the values are for another. Spins are opposed in all of the Gd–Gd pairs at 3.73 Å and in all at 4.35 Å. The spins form alternating (010) layers, 3.4 to 3.6 Å apart.", "This is the lowest state found from 16 collinear starts. The list's distances and energies, per Gd, are from rougher runs with fewer k-points, on the structure relaxed from parallel spins. With the full k-points, and relaxed only where that promised a gain, this state lies 0.4 meV per Gd below parallel spins. Relaxing this order promised next to no gain, so its structure is the one to which the parallel start relaxed. The order that is lowest in the list has no final run to set against this one, so the pattern of the opposed spins is in doubt. The list leaves out further states, from −0.4 up."]}}